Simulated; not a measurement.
{"formula": "CoAs3", "space_group": "Im-3", "property": "relaxed structure and ground state", "method": {"name": "RPBE", "program": "dft", "in_general": "The crystal is relaxed with density functional theory in a plane-wave PAW code, using RPBE, a GGA functional, with spin. DFT starts from a learned potential's guess (PET-MAD or PET-OMat) where that lies near the starting structure, and from the starting structure too where the guess goes far. A few collinear magnetic orders are tried wherever a moment survives, and the relaxation keeps the starting symmetry unless such an order lowers it. All this is at 0 K, for perfectly ordered crystals, without zero-point energy, spin–orbit coupling, a Hubbard U or long-range dispersion forces."}, "structure": {"cell": {"a": 8.325}, "sites": [["Co", "8c", 0.25, 0.25, 0.25], ["As", "24g", 0, 0.1515, 0.3418]], "relaxed_in": "RPBE", "starting_structure": "a measured one from the Crystallography Open Database", "before_relaxation": {"space_group": "Im-3", "cell": {"a": 8.195}, "sites": [["Co", "8c", 0.25, 0.25, 0.25], ["As", "24g", 0, 0.1503, 0.3431]]}}, "values": {"volume_Å3_per_atom": 18.03, "density_g_per_cm3": 6.53, "formation_energy_eV_per_atom": -0.21, "band_gap_eV": 0.0, "magnetic_order": "none"}, "measured": ["Measured at an unlisted temperature: a = 8.195 Å (Mandel and Donohue, Acta Crystallographica B 27, 2288, 1971; COD 2106188). The relaxed volume is 4.8% larger. In the measured cell, the relaxed fractional coordinates put every atom within 0.02 Å of its measured place."], "notes_on_the_results": {"notes": ["Relaxed CoAs₃: space group Im-3, 16 atoms in the primitive cell, 18.03 Å³ per atom, 6.53 g/cm³", "Neighbours: Co has 6 As at 2.36 Å [CoAs₆ octahedron, angles 85 to 95°]. As has 2 Co at 2.36 Å and 2 As at 2.52 and 2.63 Å.", "Formation energy: −0.210 eV per atom, from ferromagnetic hcp Co (space group P6_3/mmc) and grey As (space group R-3m).", "Magnetism: no moments. No lower state came from starting with parallel spins.", "Band gap (RPBE): none, or under 0.05 eV, as the valence and conduction bands touch or nearly do. The density of states at the Fermi level, averaged over about 0.1 eV, is under 0.02 per eV per atom."]}, "run_times": {"this_calculation": ["RPBE single point, 5 runs (16 atoms): from 8 s (5×5×5 k-mesh, light settings) to 27 s (5×5×5 k-mesh, spin-polarised, light settings) on 4 vCPUs (AMD EPYC), summing to 72 s.", "RPBE relaxation (16 atoms, 6×6×6 k-mesh, 5 steps): 20 s on 16 vCPUs (Intel Xeon).", "RPBE single point with band energies, 2 runs (16 atoms, 6×6×6 k-mesh): 8 s (bands at 2 k-points) and 21 s (bands at 59 k-points) on 4 vCPUs (AMD EPYC).", "RPBE single point with band energies (16 atoms, 6×6×6 k-mesh, bands at 151 k-points): 12 s on 16 vCPUs (AMD EPYC).", "Together these used 15 vCPU-minutes."]}}